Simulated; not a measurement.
{"formula": "V5Ge3", "space_group": "P6_3/mcm", "property": "magnetic ordering temperature, exchange couplings and magnons", "method": {"name": "r²SCAN linear response, with a classical Monte Carlo", "program": "The DFT code and UppASD 6.0.2"}, "notes": ["The spins are turned slightly, with all the electrons free to relax, and the energy is mapped on E = −Σ J e·e over pairs of unit vectors, so a positive J favours parallel spins.", "The model leaves out anisotropy, which can hold a collinear order against a small gain.", "The Curie–Weiss temperature is much rougher than an ordering temperature, and can have the wrong sign where couplings compete.", "A coupling's neighbours are the number of such pairs that an atom of its first site has, on average.", "An element's sites are numbered as they come in the structure.", "The remaining notes are on the crystal's structure and ground state.", "A real form can lie above another if it is made at high pressure or temperature. DFT can also misrank two forms, as r²SCAN puts rutile above anatase, and hcp Co above bcc.", "r²SCAN can give a metal moments that are too large, or that the real one lacks, and can choose the wrong order."], "caution": "Some of these results are doubtful; see the notes after them.", "values": {"curie_temperature_K": null, "mean_field_temperature_K": null, "curie_weiss_temperature_K": -577, "model_keeps_the_order": false, "magnon_bandwidth_meV": null, "mean_spins_with_what_they_induce_μB": {"V1": 0.92, "V2": 1.56}, "chief_couplings": [{"pair": "V1–V1", "distance_Å": 2.49, "neighbours": 2, "spins": "opposed", "J_meV": -50.1}, {"pair": "V1–V1", "distance_Å": 4.21, "neighbours": 3, "spins": "parallel", "J_meV": 9.0}, {"pair": "V1–V1", "distance_Å": 4.97, "neighbours": 2, "spins": "parallel", "J_meV": 7.5}, {"pair": "V1–V2", "distance_Å": 3.05, "neighbours": 2, "spins": "opposed", "J_meV": -33.7}, {"pair": "V1–V2", "distance_Å": 3.05, "neighbours": 4, "spins": "25% opposed", "J_meV": -19.1}, {"pair": "V1–V2", "distance_Å": 4.65, "neighbours": 6, "spins": "half opposed", "J_meV": {"from": -5.8, "to": -3.0}}, {"pair": "V2–V2", "distance_Å": 3.08, "neighbours": 1.33, "spins": "opposed", "J_meV": -36.1}, {"pair": "V2–V2", "distance_Å": 3.08, "neighbours": 1.33, "spins": "opposed", "J_meV": -20.5}, {"pair": "V2–V2", "distance_Å": 3.08, "neighbours": 1.33, "spins": "parallel", "J_meV": 9.8}, {"pair": "V2–V2", "distance_Å": 3.16, "neighbours": 2, "spins": "67% opposed", "J_meV": 8.1}, {"pair": "V2–V2", "distance_Å": 4.41, "neighbours": 4, "spins": "parallel", "J_meV": {"from": -0.5, "to": 20.9}}]}, "structure": {"cell": {"a": 7.296, "c": 4.972}, "sites": [["V", "4d", "1/3", "2/3", 0], ["V", "6g", 0.2503, 0, 0.25], ["Ge", "6g", 0.6103, 0, 0.25]], "relaxed_in": "r²SCAN", "starting_structure": "a calculated one from the Materials Project"}, "ground_state": {"method": "r²SCAN", "program": "dft", "energy_above_hull_meV_per_atom": 39, "magnetic_order": "ferrimagnetic"}, "notes_on_the_results": {"notes": ["In this calculation it is a metal.", "All of one atom's couplings add up to: V1 +198, V2 +145 meV. In such a sum each counts as positive where it favours this order. The model fades them out between 12 and 24 Å, and each sum is of the faded ones, though the chief couplings are given whole. Pairs that the crystal's symmetry relates have different couplings in this order, which no Heisenberg model on a rigid lattice would give. One cause may be that the order strains the cell, so that the pairs' lengths differ from those listed by up to 0.07 Å. The couplings are therefore averaged for all but the magnons, and then add up to: V1 +170, V2 +62.7 meV. In the model, parallel spins lie 151 meV per spin above this order, with the structure held.", "Cooled in UppASD, the model ends in a spiral or canted state, 9.3 meV per spin below this order. That gain is 14.9% of the cooled state's energy. In that state the V1–V2 pairs at 3.05 Å that are parallel in this order have a mean cosine of 0.00, and the V1–V2 pairs at 3.05 Å that are opposed in this order have a mean cosine of −0.01.", "In a classical Monte Carlo (UppASD) the cooled state orders at 369 K, against 658 K in mean field. Since that state isn't the collinear order that was calculated, neither of its temperatures is given as a value. Couplings from small turns may not hold so far from the calculated order, so they suggest only that turning some spins would lower it. Pairs with the small moments of V1 carry 66% of the couplings. Such moments change their size as they turn, which the model leaves out, so the temperatures are rough. In a ferrimagnet the Curie–Weiss temperature describes only the susceptibility far above the transition, and says little about the transition itself.", "The response is on a k-mesh of 384 points, with a smearing of 0.1 eV.", "A metal's distant couplings converge slowly. In our test on 142 metals of up to 16 atoms, by the force theorem, a k-mesh 1.5 times as fine, with the couplings faded out by 36 Å, changed the mean-field temperature by a median 1%. It changed those stiffnesses and magnon speeds that we would give as values by a median 3%, and one in ten by over 14%, and it reversed the order's stability against small turns in 9 of the metals.", "The remaining notes are on the crystal's structure and ground state.", "The crystal lies 39 meV per atom above another structure of this formula, one from the Materials Project in space group I4/mcm.", "A non-collinear magnetic order, of which none was calculated, is likely to be lower.", "In its magnetic order, a distortion strains the crystal by up to 0.6% and shifts atoms by up to 0.03 Å, which is averaged out in the structure that is given."]}, "run_times": {"this_property": ["r²SCAN single point (16 atoms, 72 k-points, spin-polarised, light settings): 95 s on 4 vCPUs (AMD EPYC).", "r²SCAN single point with exchange couplings (16 atoms, 384 k-points, spin-polarised): 11 min on 16 vCPUs (Intel Xeon).", "UppASD, classical Heisenberg Monte Carlo temperature scan with the model's ground state and spin waves (10 spins and 12,642 couplings per cell, supercells of some thousands of spins): 12 min on 4 vCPUs (Intel Xeon).", "Together these used 3.9 vCPU-hours."]}}